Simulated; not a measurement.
{"formula": "Sc2FeZn6", "space_group": "C2/m", "property": "magnetic ground state among collinear orders", "method": {"name": "r²SCAN", "program": "dft", "known_error": "On metals of V to Ni other than oxides and halides in our tests, it told rightly whether a magnet has a net moment or is an antiferromagnet in 82 of 96, made strong magnets' net moments 14% too large on average, and gave moments to 13 of 22 that have no magnetic order. Its competing phases and elements may have used any of our builds. Put on one zero, their energies agreed within 0.13 meV per atom in nine of ten, but about one magnetic run in fifty ended in another state."}, "notes": ["The moments are spins alone, and a site's is that within a sphere whose radius is about 0.4 of its atom's shortest bond.", "r²SCAN puts the magnetic metals Cr, Fe and Co too low in energy beside many of their compounds, so one that has been made can seem unstable, most of all where that element is among its competing phases.", "Plain r²SCAN's moments in the antiferromagnetic metals that we tested were about right where the measured ones are large, but 1 to 2 μB too high where those are about 2 μB or less. Plain r²SCAN also gives moments, small or large, to many metals that have no magnetic order."], "caution": "Some of these results are doubtful; see the notes after them.", "values": {"magnetic_order": "antiferromagnetic", "kind_of_order_is_decided_in_this_method": true, "net_moment_μB_per_formula_unit": 0.0, "site_moments_μB": {"Sc": [0.07, -0.07], "Fe": [2.66, -2.66]}, "list_of_orders": [{"order": "parallel spins", "energy_meV_per_magnetic_atom": 0}, {"order": "spins opposed in none of the Fe–Fe pairs at 5.37 Å and half at 5.73 Å", "energy_meV_per_magnetic_atom": 25}, {"order": "the ground state's order (spins opposed in 2/3 of the Fe–Fe pairs at 5.37 Å and all at 5.73 Å)", "energy_meV_per_magnetic_atom": 32}, {"order": "spins opposed in none of the Fe–Fe pairs at 5.37 Å and all at 5.73 Å", "energy_meV_per_magnetic_atom": 40}]}, "structure": {"cell": {"a": 9.081, "b": 5.593, "c": 5.639, "beta": 94.39}, "sites": [["Sc", "4i", 0.3322, 0, 0.135], ["Fe", "2a", 0, 0, 0], ["Zn", "4i", 0.1624, 0, 0.6791], ["Zn", "8j", 0.0957, 0.2705, 0.3318]], "relaxed_in": "r²SCAN", "starting_structure": "a calculated one from the Alexandria database"}, "ground_state": {"method": "r²SCAN", "program": "dft", "energy_above_hull_meV_per_atom": 102}, "notes_on_the_results": {"notes": ["By their coarse meshes of k-points, the list's energies can be several meV off.", "The crystal's relaxation began in space group P-3m1 with 9 atoms in the primitive cell, and didn't keep that symmetry.", "Spins are opposed in all of the Fe–Fe pairs at 5.33 Å and in none at 5.59 Å.", "This is the lowest state found from six collinear starts. The list's distances and energies, per Fe, are from rougher runs with fewer k-points, on the structure relaxed from parallel spins. With the two compared states relaxed and with the full k-points, this state lies 7.0 meV per Fe below parallel spins. The list leaves out further states, from +53 up.", "This order ends lower than in the list, after a relaxation that strains the crystal by up to 5.9% and shifts atoms by up to 0.12 Å."]}}